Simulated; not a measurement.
{"formula": "Rb3SrZn2F9", "space_group": "P-3m1", "property": "electric field gradients and quadrupole couplings", "method": {"name": "r²SCAN", "program": "dft", "known_error": "In our tests on 74 crystals, 83 quadrupole couplings of various elements lay typically 10% from the measured ones, and within 25% four times in five, though small ones can be far off."}, "notes": ["The gradients are for atoms at rest. Vzz is the tensor's principal value of largest size. A coupling is the size of eQVzz/h, for the isotope's tabulated quadrupole moment Q (Stone, IAEA, INDC(NDS)-0833, 2021). A site's number counts its element's sites in the structure's order.", "The remaining notes are on the crystal's structure and ground state.", "The gap of a halide in r²SCAN is typically 25 to 35% too narrow, by our tests."], "structure": {"cell": {"a": 6.035, "c": 7.551}, "sites": [["Rb", "1a", 0, 0, 0], ["Rb", "2d", "1/3", "2/3", 0.3135], ["Sr", "1b", 0, 0, 0.5], ["Zn", "2d", "1/3", "2/3", 0.8481], ["F", "3e", 0.5, 0, 0], ["F", "6i", 0.178, 0.822, 0.6909]], "relaxed_in": "r²SCAN", "starting_structure": "a calculated one from the Alexandria database"}, "values": {"sites": {"Rb1": {"Vzz_1e21_V_per_m2": 1.57, "asymmetry": 0.0, "isotope": "87Rb", "quadrupole_coupling_size_MHz": 5.08, "highest_NQR_line_MHz": 2.54}, "Rb2": {"Vzz_1e21_V_per_m2": 0.34, "asymmetry": 0.0, "isotope": "87Rb", "quadrupole_coupling_size_MHz": 1.11, "highest_NQR_line_MHz": 0.556}, "Sr": {"Vzz_1e21_V_per_m2": -3.93, "asymmetry": 0.0, "isotope": "87Sr", "quadrupole_coupling_size_MHz": 28.9, "highest_NQR_line_MHz": 4.82}, "Zn": {"Vzz_1e21_V_per_m2": 0.38, "asymmetry": 0.0, "Vzz_axis": "along c", "isotope": "67Zn", "quadrupole_coupling_size_MHz": 1.11, "highest_NQR_line_MHz": 0.334}, "F1": {"Vzz_1e21_V_per_m2": 9.43, "asymmetry": 0.02}, "F2": {"Vzz_1e21_V_per_m2": 4.68, "asymmetry": 0.05}}}, "ground_state": {"method": "r²SCAN", "program": "dft", "energy_above_hull_meV_per_atom": 32, "magnetic_order": "none"}, "run_times": {"this_property": ["r²SCAN single point with electric field gradients (15 atoms, 144 k-points): 16 s on 4 vCPUs (Intel Xeon)."]}}